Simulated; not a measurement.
{"series": "Capture at the levels of Tc_Ti in rutile TiO₂", "what_changes": "the charge", "about": "These values are gathered from the members' own records, and the series may have further members that aren't given here. A pair of members is compared in the methods that have both. The methods disagree on it if two put it in opposite orders, each by more than any stated margin, and it's otherwise too close to tell if one is within that margin. Signs are counted likewise. A percentage is null where the mean size is within the margin. Agreement between methods doesn't show that they're right.", "quantities": [{"quantity": "the level above the valence band, in eV", "methods_and_checks": ["DFT, in supercells of 120 to 224 sites, with the screened hybrid HSE06, r²SCAN with 1/ε∞ of exact exchange (DD-r²SCAN), the middle-range hybrid HISS and plain r²SCAN. Each has its own band edges and its own curves, along the line between the two charges' minima. A small v is a vacancy. HSE06's levels passed their lab check, missing 55 measured ones, mostly in Si, Ge and GaN, by 0.13 eV on average (10% of the gap), while HISS's and r²SCAN's failed it. HSE06's differences within a host missed by 0.14 eV, nearly their own mean size, its only three in oxides were about 0.4 eV too shallow, and no gate oxide or silicon nitride was checked."], "members": [{"member": "(+3/+2)", "note": "Its own record has further notes.", "HSE06": 1.05, "DD-r²SCAN": 1.07, "HISS": 1.11}, {"member": "(+2/+1)", "note": "Its own record has further notes.", "HSE06": 1.41, "DD-r²SCAN": 1.38, "HISS": 1.51, "r²SCAN": 0.92}, {"member": "(+1/0)", "note": "Its own record has further notes.", "HSE06": 1.45, "DD-r²SCAN": 1.43, "HISS": 1.62, "r²SCAN": 0.97}, {"member": "(0/-1)", "note": "Its own record has further notes. It's outside the gap in r²SCAN.", "HSE06": 2.95, "DD-r²SCAN": 3.06, "HISS": 3.53, "r²SCAN": 2.22}, {"member": "(-1/-2)", "note": "Its own record has further notes.", "HSE06": 3.06, "DD-r²SCAN": 3.09, "HISS": 3.36}, {"member": "(-2/-3)", "note": "Its own record has further notes.", "HSE06": 3.06, "DD-r²SCAN": 3.08, "HISS": 3.32}]}, {"quantity": "the mean of the two charges' relaxation energies, in eV", "methods_and_checks": ["DFT, in supercells of 120 to 224 sites, with the screened hybrid HSE06, r²SCAN with 1/ε∞ of exact exchange (DD-r²SCAN), the middle-range hybrid HISS and plain r²SCAN. Each has its own band edges and its own curves, along the line between the two charges' minima. A small v is a vacancy. These missed their lab check: 20 in HSE06, mostly in GaN, were too large by 0.17 eV on average (53% of their mean), as an offset and not a factor, though changes within a host were good to 28%."], "members": [{"member": "(+3/+2)", "note": "Its own record has further notes.", "HSE06": 0.91, "DD-r²SCAN": 0.88, "HISS": 1.01, "r²SCAN": 0.77}, {"member": "(+2/+1)", "note": "Its own record has further notes.", "HSE06": 0.92, "DD-r²SCAN": 0.88, "HISS": 1.05}, {"member": "(+1/0)", "note": "Its own record has further notes.", "HSE06": 0.93, "DD-r²SCAN": 0.89, "HISS": 1.04, "r²SCAN": 0.71}, {"member": "(0/-1)", "note": "Its own record has further notes. HSE06's, DD-r²SCAN's and r²SCAN's rest on an extended curve.", "HSE06": 0.87, "DD-r²SCAN": 0.83, "HISS": 0.94}, {"member": "(-1/-2)", "note": "Its own record has further notes. HSE06's, DD-r²SCAN's and HISS's rest on an extended curve. In HSE06, DD-r²SCAN and HISS Tc_Ti(-1) changes its electronic state on the way to the valence band, probably as its remaining electron hops to the carrier's atom.", "HSE06": 0.83, "DD-r²SCAN": 0.71, "HISS": 1.08}, {"member": "(-2/-3)", "note": "Its own record has further notes. HSE06's, DD-r²SCAN's and HISS's rest on an extended curve. In HISS Tc_Ti(-2) changes its electronic state on the way to the valence band, probably as its remaining electron hops to the carrier's atom.", "HSE06": 0.85, "HISS": 1.09}]}, {"quantity": "the classical barrier to capturing an electron, in eV, where the level is in the gap and the curves give one under 2.5", "methods_and_checks": ["DFT, in supercells of 120 to 224 sites, with the screened hybrid HSE06, r²SCAN with 1/ε∞ of exact exchange (DD-r²SCAN), the middle-range hybrid HISS and plain r²SCAN. Each has its own band edges and its own curves, along the line between the two charges' minima. A small v is a vacancy. These missed their lab check: half of 16 in HSE06 were 0.12 to 2.3 eV where the measured activation energy is under 0.09, so a high one doesn't show that the real capture is slow."], "members": [{"member": "(+3/+2)", "note": "Its own record has further notes."}, {"member": "(+2/+1)", "note": "Its own record has further notes. HSE06's, DD-r²SCAN's, HISS's and r²SCAN's rest on an extended curve."}, {"member": "(+1/0)", "note": "Its own record has further notes. DD-r²SCAN's rests on an extended curve.", "r²SCAN": 0.09}, {"member": "(0/-1)", "note": "Its own record has further notes. HSE06's and DD-r²SCAN's rest on an extended curve.", "HSE06": 0.04, "DD-r²SCAN": 0.05, "HISS": 0.03}, {"member": "(-1/-2)", "note": "Its own record has further notes. HSE06's, DD-r²SCAN's and HISS's rest on an extended curve.", "HSE06": 0.06, "DD-r²SCAN": 0.02, "HISS": 0.02}, {"member": "(-2/-3)", "note": "Its own record has further notes. HSE06's, DD-r²SCAN's and HISS's rest on an extended curve.", "HSE06": 0.06, "DD-r²SCAN": 0.02, "HISS": 0.01}]}, {"quantity": "the classical barrier to capturing a hole, in eV, where the level is in the gap and the curves give one under 2.5", "methods_and_checks": ["DFT, in supercells of 120 to 224 sites, with the screened hybrid HSE06, r²SCAN with 1/ε∞ of exact exchange (DD-r²SCAN), the middle-range hybrid HISS and plain r²SCAN. Each has its own band edges and its own curves, along the line between the two charges' minima. A small v is a vacancy. These missed their lab check: half of 16 in HSE06 were 0.12 to 2.3 eV where the measured activation energy is under 0.09, so a high one doesn't show that the real capture is slow."], "members": [{"member": "(+3/+2)", "note": "Its own record has further notes.", "HSE06": 0.01, "DD-r²SCAN": 0.01, "HISS": 0.0, "r²SCAN": 0.0}, {"member": "(+2/+1)", "note": "Its own record has further notes. r²SCAN's rests on an extended curve.", "HSE06": 0.09, "HISS": 0.07, "r²SCAN": 0.02}, {"member": "(+1/0)", "note": "Its own record has further notes. HSE06's, DD-r²SCAN's, HISS's and r²SCAN's rest on an extended curve.", "r²SCAN": 0.04}, {"member": "(0/-1)", "note": "Its own record has further notes."}, {"member": "(-1/-2)", "note": "Its own record has further notes. HSE06's, DD-r²SCAN's and HISS's rest on an extended curve. In HSE06, DD-r²SCAN and HISS Tc_Ti(-1) changes its electronic state on the way to the valence band, probably as its remaining electron hops to the carrier's atom."}, {"member": "(-2/-3)", "note": "Its own record has further notes. HSE06's, DD-r²SCAN's and HISS's rest on an extended curve. In HISS Tc_Ti(-2) changes its electronic state on the way to the valence band, probably as its remaining electron hops to the carrier's atom."}]}]}